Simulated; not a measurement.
{"formula": "CuZnSn2As4", "space_group": "I-4", "property": "relaxed structure and formation energy", "method": {"name": "r²SCAN+rVV10", "program": "dft"}, "notes": ["A learned potential took the relaxation's first steps, and DFT finished it. No distortion of lower symmetry was looked for, except any that an order of spins or orbitals brings, so the crystal may be unstable against one.", "The values with spin–orbit coupling rest on a further run, with no atom moved. All the others leave it out.", "The hull is built from a list of measured and predicted phases of these elements, in the same method. Most of those were relaxed by a learned potential and then loosely by DFT, which in a few left the potential's cell as it was.", "In our tests the cohesive energies of 22 transition metals missed by 0.4 eV per atom on average, and a compound carries its elements' errors in proportion.", "The states at the Fermi level are averaged over about 0.1 eV.", "A label such as Sn1 counts that element's sites, in the structure's order.", "Our list of phases has no other structure of this formula, so none was compared."], "values": {"formation_energy_eV_per_atom": -0.127, "energy_above_hull_meV_per_atom": 33, "cohesive_energy_eV_per_atom": 3.25, "band_gap_eV": 0.0, "states_at_fermi_level_per_eV_per_atom": 0.33, "unenhanced_sommerfeld_coefficient_mJ_per_K2_per_mol_of_atoms": 0.78, "density_g_per_cm3": 5.71, "volume_Å3_per_atom": 24.21, "magnetic_order": "none", "formation_energy_with_spin_orbit_eV_per_atom": -0.126, "band_gap_with_spin_orbit_eV": 0.0, "states_at_fermi_level_with_spin_orbit_per_eV_per_atom": 0.33, "dimensions_of_bonding": 3, "is_polar": false, "nearest_neighbours_Å": {"Cu–As": 2.35, "Zn–As": 2.45, "Sn–As": 2.62}, "neighbours": {"Cu": "4 As at 2.35 Å [CuAs₄ tetrahedron]", "Zn": "4 As at 2.45 Å [ZnAs₄ tetrahedron, angles 105 to 112°]", "Sn1": "4 As at 2.63 Å [SnAs₄ tetrahedron, angles 107 to 115°]", "Sn2": "4 As at 2.62 Å [SnAs₄ tetrahedron]", "As": "1 Cu at 2.35 Å, 1 Zn at 2.45 Å and 2 Sn at 2.62 and 2.63 Å"}, "lowest_mixture_of_other_formulas": [{"formula": "ZnSnAs2", "space_group": "I-42d", "share_of_atoms": 0.5, "formation_energy_eV_per_atom": -0.249, "structure_is_from": "the Materials Project"}, {"formula": "CuSn2As3", "space_group": "Cc", "share_of_atoms": 0.375, "formation_energy_eV_per_atom": -0.093, "structure_is_from": "Alexandria"}, {"formula": "As", "share_of_atoms": 0.062}, {"formula": "Cu", "share_of_atoms": 0.062}], "energy_above_that_mixture_meV_per_atom": 33}, "structure": {"cell": {"a": 5.771, "c": 11.628}, "sites": [["Cu", "2a", 0, 0, 0], ["Zn", "2c", 0, 0.5, 0.25], ["Sn", "2b", 0, 0, 0.5], ["Sn", "2d", 0, 0.5, 0.75], ["As", "8g", 0.2163, 0.2427, 0.1219]], "relaxed_in": "r²SCAN+rVV10", "before_relaxation": {"source": "a calculated one from the Open Quantum Materials Database", "space_group": "I-4", "cell": {"a": 5.87, "c": 11.783}, "sites": [["Cu", "2a", 0, 0, 0], ["Zn", "2c", 0, 0.5, 0.25], ["Sn", "2b", 0, 0, 0.5], ["Sn", "2d", 0, 0.5, 0.75], ["As", "8g", 0.2169, 0.2428, 0.1215]]}}, "notes_on_the_results": {"notes": ["Through its 4 As, Cu shares corners with 4 Zn and 8 Sn. Through its 4 As, Zn shares corners with 4 Cu and 8 Sn. Through its 4 As, each Sn shares corners with 4 Cu, 4 Zn and 4 Sn (Sn–As–Sn 103°).", "The formation energy is relative to fcc Cu, hcp Zn, grey Sn and grey As.", "No lower state came from starting with parallel or opposed spins."], "on_the_method": {"known_error": "On compounds with a large volume per atom in our tests, it missed measured formation enthalpies by 0.06 eV per atom and volumes by 1.7% on average. Its competing phases and elements may have used any of our builds. Put on one zero, their energies agreed within 0.13 meV per atom in nine of ten, but about one magnetic run in fifty ended in another state."}}, "run_times": {"relaxation_and_ground_state": ["The learned potential PET-MAD, first guess at the structure, which DFT may not use (8 atoms): 13 s on 4 vCPUs (AMD EPYC).", "r²SCAN+rVV10 single point, 6 runs (8 atoms): from 13 s (6×6×6 k-mesh, light settings) to 25 s (432 k-points) on 4 vCPUs (AMD EPYC), summing to 1.8 min.", "r²SCAN+rVV10 single point, 2 runs (16 atoms, spin-polarised, light settings): 13 s (100 k-points) and 20 s (108 k-points) on 16 vCPUs (AMD EPYC).", "r²SCAN+rVV10 relaxation (8 atoms, 200 k-points, 5 steps): 11 s on 16 vCPUs (AMD EPYC).", "r²SCAN+rVV10 single point with band energies (8 atoms, 245 k-points, bands at 150 k-points): 15 s on 16 vCPUs (AMD EPYC).", "r²SCAN+rVV10 single point with density of states (8 atoms, 5×5×5 k-mesh, 10×10×10 k-mesh for the density of states): 13 s on 16 vCPUs (AMD EPYC).", "r²SCAN+rVV10+SOC single point with density of states (8 atoms, 5×5×5 k-mesh, 10×10×10 k-mesh for the density of states): 31 s on 16 vCPUs (AMD EPYC).", "Together these used 36 vCPU-minutes."]}}